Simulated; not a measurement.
{"formula": "Sr2GaUO6", "space_group": "P2_1/c", "property": "altermagnetism and spin splitting", "method": {"name": "r²SCAN+U (U = 1 eV on uranium)", "program": "dft", "known_error": "Its classing of a given order agreed with a second analysis for all 137 antiferromagnets in our tests, and r²SCAN overstated the largest splitting by 40% in the one metal that we set against photoemission (Yang et al., arXiv:2405.12575)."}, "notes": ["These values belong to the calculated collinear order, which may well not be the real one, and another order would have others.", "The splittings leave out spin–orbit coupling, and are between each band and the same band of the other spin at its k-point. A mean splitting is over a mesh of 251 k-points that is skewed to keep off the planes where symmetry allows no splitting. Bands are paired in order of energy, which understates a splitting where they cross.", "The remaining notes are on the crystal's structure and ground state.", "The moments on uranium are the spins alone, without the orbital moment, which opposes the spin and is usually as large or larger. The real moments on uranium, and their order, may be quite different, or they may vanish.", "In our tests on UO₂, CeO₂ and CeF₃, the gap in r²SCAN+U was about 1 to 3 eV too narrow (against the measured gaps in Chen and Kaltsoyannis, J. Phys. Chem. C 126, 11426, 2022; Lukens et al., Chemical Science, 2023; and Itoh et al., Journal of Luminescence, 2009).", "With spin–orbit coupling a gap in r²SCAN+U is usually too narrow, so it needn't be nearer the real one than the gap without.", "r²SCAN+U can choose the wrong magnetic order, or give one to a crystal that really has none."], "structure": {"cell": {"a": 5.77, "b": 5.77, "c": 9.958, "beta": 125.14}, "sites": [["Sr", "4e", 0.2427, 0.0245, 0.7486], ["Ga", "2a", 0, 0, 0], ["U", "2d", 0.5, 0, 0.5], ["O", "4e", 0.1774, 0.2287, 0.4659], ["O", "4e", 0.2353, 0.7129, 0.4654], ["O", "4e", 0.3067, 0.0118, 0.2413]], "relaxed_in": "r²SCAN+U (U = 1 eV on uranium)", "starting_structure": "a calculated one from the Alexandria database"}, "values": {"is_altermagnet": true, "largest_spin_moment_within_a_sphere_μB": 0.88, "wave_type": "d", "mean_splitting_in_the_top_1_eV_of_filled_states_eV": 0.0, "mean_splitting_in_the_bottom_1_eV_of_empty_states_eV": 0.006, "largest_splitting_in_those_filled_states_eV": 0.001, "is_clearly_below_other_sorts_of_order": false, "best_other_order_less_best_altermagnet_meV_per_magnetic_atom": 0.0}, "ground_state": {"method": "r²SCAN+U", "program": "dft", "energy_above_hull_meV_per_atom": 9, "magnetic_order": "antiferromagnetic"}, "notes_on_the_results": {"notes": ["In the calculated order, spins are opposed in all of the U–U pairs at 5.75 Å and in half at 5.77 Å. The real crystal's pattern can be another.", "It is an altermagnet, of d-wave type. No translation or inversion takes one spin's atoms to the other's, but a twofold screw rotation does. So the two spins' bands are split, with a sign that changes across two surfaces through Γ. Of the orders that were searched, the best that isn't an altermagnet lies within 0.5 meV per U of it, which is too close to rank. That compares the best order of each sort on the structure and k-points of the search's rougher runs, and so leaves out what each gains by relaxing. The two oppose about the same shares of the near pairs of spins, so a list of orders by those shares may show them as one. An order that alternates from cell to cell is no altermagnet. For each of the 7 distinct ways to double the cell, the one that is most like this order was also run, with no atom moved from this order's own relaxed structure. The lowest of those, which alternates across the (1 1 −1) planes, lies within 0.5 meV per U of it, which is too close to rank. The energy that is given for the best other order counts the lowest of the doubled cells too."]}, "run_times": {"this_property": ["r²SCAN+U single point with band energies (20 atoms, 150 k-points, bands at 125 k-points, spin-polarised): 2.2 min on 16 vCPUs (Intel Xeon).", "r²SCAN+U single point, 8 runs (spin-polarised): from 41 s (20 atoms, 64 k-points) to 1.8 min (40 atoms, 32 k-points) on 16 vCPUs, summing to 9.0 min.", "Together these used 3.0 vCPU-hours."]}}